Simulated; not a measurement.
{"series": "Al0.75Sc0.25N with 4 X on cation sites, in a cell of 48 formula units, as a film at +2% strain", "what_changes": "the element X", "about": "These values are gathered from the members' own records, and the series may have further members that aren't given here. A pair of members is compared in the methods that have both. The methods disagree on it if two put it in opposite orders, each by more than any stated margin, and it's otherwise too close to tell if one is within that margin. Signs are counted likewise. A percentage is null where the mean size is within the margin. Agreement between methods doesn't show that they're right.", "quantities": [{"quantity": "the wurtzite phase's gap, in eV", "methods_and_checks": ["DFT, from structures that the learned potential PET-MAD proposed. Each semilocal functional has its own relaxations, and any other method is a single point on those of r²SCAN+rVV10. A film is a bulk cell, strained from its own composition's stress-free wurtzite phase. The gap counts a defect's level. The nearest checks against measurements follow. The HSE06 gap, against AlScN, AlBN, AlYN and ZnMgO films: 12% off on 13 values (mark 10%); the changes are 39% off; 7 of 8 go the right way. This missed our marks."], "members": [{"member": "B", "r²SCAN+rVV10": 2.34, "r²SCAN": 2.37, "PBEsol": 1.97, "LDA": 1.92, "HSE06": 3.18}, {"member": "Y", "r²SCAN+rVV10": 3.31, "r²SCAN": 3.36, "PBEsol": 2.79, "LDA": 2.73, "HSE06": 4.14}, {"member": "La", "r²SCAN+rVV10": 2.82, "r²SCAN": 2.86, "PBEsol": 2.43, "LDA": 2.38, "HSE06": 3.65}, {"member": "Ga", "r²SCAN+rVV10": 3.52, "r²SCAN": 3.56, "PBEsol": 3.03, "LDA": 2.97, "HSE06": 4.4}], "agreement": {"margin": 0.03, "all methods": {"on_each_member's_sign": {"agree": 4, "disagree": 0}, "on_each_pair's_order": {"agree": 6, "disagree": 0}}, "r²SCAN against r²SCAN+rVV10": {"on_each_member's_sign": {"agree": 4, "disagree": 0}, "on_each_pair's_order": {"agree": 6, "disagree": 0}, "mean_difference": 0.04, "mean_absolute_difference_as_percent_of_the_mean_size": 1.3, "mean_absolute_difference_in_changes_between_members_as_percent_of_their_mean_size": 1.5}, "PBEsol against r²SCAN+rVV10": {"on_each_member's_sign": {"agree": 4, "disagree": 0}, "on_each_pair's_order": {"agree": 6, "disagree": 0}, "mean_difference": -0.442, "mean_absolute_difference_as_percent_of_the_mean_size": 14.8, "mean_absolute_difference_in_changes_between_members_as_percent_of_their_mean_size": 13.6}, "LDA against r²SCAN+rVV10": {"on_each_member's_sign": {"agree": 4, "disagree": 0}, "on_each_pair's_order": {"agree": 6, "disagree": 0}, "mean_difference": -0.497, "mean_absolute_difference_as_percent_of_the_mean_size": 16.6, "mean_absolute_difference_in_changes_between_members_as_percent_of_their_mean_size": 14.6}, "HSE06 against r²SCAN+rVV10": {"on_each_member's_sign": {"agree": 4, "disagree": 0}, "on_each_pair's_order": {"agree": 6, "disagree": 0}, "mean_difference": 0.845, "mean_absolute_difference_as_percent_of_the_mean_size": 28.2, "mean_absolute_difference_in_changes_between_members_as_percent_of_their_mean_size": 4.0}}}, {"quantity": "the barrier to uniform reversal by the layered hexagonal structure, in meV per formula unit", "methods_and_checks": ["DFT, from structures that the learned potential PET-MAD proposed. Each semilocal functional has its own relaxations, and any other method is a single point on those of r²SCAN+rVV10. A film is a bulk cell, strained from its own composition's stress-free wurtzite phase. A barrier is its top over the starting state, so it leaves out the larger climb from any lower structure on the way. Barriers have no measured values. The nearest checks against measurements follow, for r²SCAN+rVV10. The steepest slope of a uniform reversal's energy against its polarisation, in stress-free cells, against alloy films' coercive fields: 4.0 times as large on 9 values (mark 50%). This missed our marks. In clamped AlScN it's 6 times. Films switch by nuclei and moving walls. That slope's relative changes, against those of coercive fields: the changes are 39% off; 12 of 14 go the right way. This met our marks."], "members": [{"member": "B", "r²SCAN+rVV10": 141.7, "r²SCAN": 152.3, "PBEsol": 108.9, "LDA": 102.1, "HSE06": 144.4}, {"member": "Y", "r²SCAN+rVV10": 159.5, "r²SCAN": 169.1, "PBEsol": 120.4, "LDA": 115.8, "HSE06": 156.9}, {"member": "La", "r²SCAN+rVV10": 227.4, "r²SCAN": 233.8, "PBEsol": 183.8, "LDA": 185.0, "HSE06": 223.8}, {"member": "Ga", "r²SCAN+rVV10": 180.6, "r²SCAN": 190.5, "PBEsol": 145.4, "LDA": 140.7, "HSE06": 181.6}], "agreement": {"margin": 2.0, "all methods": {"on_each_member's_sign": {"agree": 4, "disagree": 0}, "on_each_pair's_order": {"agree": 6, "disagree": 0}}, "r²SCAN against r²SCAN+rVV10": {"on_each_member's_sign": {"agree": 4, "disagree": 0}, "on_each_pair's_order": {"agree": 6, "disagree": 0}, "mean_difference": 9.13, "mean_absolute_difference_as_percent_of_the_mean_size": 5.1, "mean_absolute_difference_in_changes_between_members_as_percent_of_their_mean_size": 4.6}, "PBEsol against r²SCAN+rVV10": {"on_each_member's_sign": {"agree": 4, "disagree": 0}, "on_each_pair's_order": {"agree": 6, "disagree": 0}, "mean_difference": -37.7, "mean_absolute_difference_as_percent_of_the_mean_size": 21.2, "mean_absolute_difference_in_changes_between_members_as_percent_of_their_mean_size": 13.0}, "LDA against r²SCAN+rVV10": {"on_each_member's_sign": {"agree": 4, "disagree": 0}, "on_each_pair's_order": {"agree": 6, "disagree": 0}, "mean_difference": -41.4, "mean_absolute_difference_as_percent_of_the_mean_size": 23.4, "mean_absolute_difference_in_changes_between_members_as_percent_of_their_mean_size": 5.3}, "HSE06 against r²SCAN+rVV10": {"on_each_member's_sign": {"agree": 4, "disagree": 0}, "on_each_pair's_order": {"agree": 6, "disagree": 0}, "mean_difference": -0.625, "mean_absolute_difference_as_percent_of_the_mean_size": 1.4, "mean_absolute_difference_in_changes_between_members_as_percent_of_their_mean_size": 8.1}}}, {"quantity": "the barrier on the lowest free path found, in meV per formula unit", "methods_and_checks": ["DFT, from structures that the learned potential PET-MAD proposed. Each semilocal functional has its own relaxations, and any other method is a single point on those of r²SCAN+rVV10. A film is a bulk cell, strained from its own composition's stress-free wurtzite phase. A barrier is its top over the starting state, so it leaves out the larger climb from any lower structure on the way. On a free path the rows of atoms needn't reverse in step, so its barrier depends on the cell's size. The main method is r²SCAN+rVV10. The other methods have only the saddle that is highest in the main one. Barriers have no measured values. The nearest checks against measurements follow, for r²SCAN+rVV10. The steepest slope of a uniform reversal's energy against its polarisation, in stress-free cells, against alloy films' coercive fields: 4.0 times as large on 9 values (mark 50%). This missed our marks. In clamped AlScN it's 6 times. Films switch by nuclei and moving walls. That slope's relative changes, against those of coercive fields: the changes are 39% off; 12 of 14 go the right way. This met our marks."], "members": [{"member": "B", "r²SCAN+rVV10": 55.0, "r²SCAN": 55.4, "PBEsol": 44.0, "LDA": 38.4, "HSE06": 54.3}, {"member": "Y", "r²SCAN+rVV10": 53.5, "r²SCAN": 52.3, "PBEsol": 48.4, "LDA": 49.6, "HSE06": 50.6}, {"member": "La", "r²SCAN+rVV10": 50.4, "r²SCAN": 48.3, "PBEsol": 46.7, "LDA": 48.5, "HSE06": 47.6}, {"member": "Ga", "r²SCAN+rVV10": 61.2, "r²SCAN": 59.7, "PBEsol": 57.6, "LDA": 58.8, "HSE06": 59.1}], "agreement": {"margin": 2.0, "all methods": {"on_each_member's_sign": {"agree": 4, "disagree": 0}, "on_each_pair's_order": {"agree": 3, "disagree": 2, "too_close_to_tell": 1}}, "r²SCAN against r²SCAN+rVV10": {"on_each_member's_sign": {"agree": 4, "disagree": 0}, "on_each_pair's_order": {"agree": 5, "disagree": 0, "too_close_to_tell": 1}, "mean_difference": -1.1, "mean_absolute_difference_as_percent_of_the_mean_size": 2.4, "mean_absolute_difference_in_changes_between_members_as_percent_of_their_mean_size": 23.0}, "PBEsol against r²SCAN+rVV10": {"on_each_member's_sign": {"agree": 4, "disagree": 0}, "on_each_pair's_order": {"agree": 3, "disagree": 1, "too_close_to_tell": 2}, "mean_difference": -5.85, "mean_absolute_difference_as_percent_of_the_mean_size": 10.6, "mean_absolute_difference_in_changes_between_members_as_percent_of_their_mean_size": 69.6}, "LDA against r²SCAN+rVV10": {"on_each_member's_sign": {"agree": 4, "disagree": 0}, "on_each_pair's_order": {"agree": 3, "disagree": 1, "too_close_to_tell": 2}, "mean_difference": -6.2, "mean_absolute_difference_as_percent_of_the_mean_size": 11.3, "mean_absolute_difference_in_changes_between_members_as_percent_of_their_mean_size": 134.5}, "HSE06 against r²SCAN+rVV10": {"on_each_member's_sign": {"agree": 4, "disagree": 0}, "on_each_pair's_order": {"agree": 5, "disagree": 0, "too_close_to_tell": 1}, "mean_difference": -2.12, "mean_absolute_difference_as_percent_of_the_mean_size": 3.9, "mean_absolute_difference_in_changes_between_members_as_percent_of_their_mean_size": 21.5}}}, {"quantity": "the polarisation that reverses by the layered hexagonal structure, in μC/cm²", "methods_and_checks": ["DFT, from structures that the learned potential PET-MAD proposed. Each semilocal functional has its own relaxations, and any other method is a single point on those of r²SCAN+rVV10. A film is a bulk cell, strained from its own composition's stress-free wurtzite phase. The nearest checks against measurements follow, for r²SCAN+rVV10. The polarisation, against the remanent one of AlScN, AlBN, AlYN, AlGdN, GaScN and ZnMgO films: 7% off on 15 values (mark 10%); the changes are 37% off; 6 of 6 go the right way. This met our marks."], "members": [{"member": "B", "r²SCAN+rVV10": 110.0, "r²SCAN": 110.7, "PBEsol": 107.8, "LDA": 108.2}, {"member": "Y", "r²SCAN+rVV10": 95.4, "r²SCAN": 96.4, "PBEsol": 92.2, "LDA": 92.1}, {"member": "La", "r²SCAN+rVV10": 99.1, "r²SCAN": 99.6, "PBEsol": 96.3, "LDA": 96.9}, {"member": "Ga", "r²SCAN+rVV10": 105.7, "r²SCAN": 106.5, "PBEsol": 103.8, "LDA": 104.3}], "agreement": {"margin": 0.3, "all methods": {"on_each_member's_sign": {"agree": 4, "disagree": 0}, "on_each_pair's_order": {"agree": 6, "disagree": 0}}, "r²SCAN against r²SCAN+rVV10": {"on_each_member's_sign": {"agree": 4, "disagree": 0}, "on_each_pair's_order": {"agree": 6, "disagree": 0}, "mean_difference": 0.75, "mean_absolute_difference_as_percent_of_the_mean_size": 0.7, "mean_absolute_difference_in_changes_between_members_as_percent_of_their_mean_size": 3.2}, "PBEsol against r²SCAN+rVV10": {"on_each_member's_sign": {"agree": 4, "disagree": 0}, "on_each_pair's_order": {"agree": 6, "disagree": 0}, "mean_difference": -2.53, "mean_absolute_difference_as_percent_of_the_mean_size": 2.5, "mean_absolute_difference_in_changes_between_members_as_percent_of_their_mean_size": 8.9}, "LDA against r²SCAN+rVV10": {"on_each_member's_sign": {"agree": 4, "disagree": 0}, "on_each_pair's_order": {"agree": 6, "disagree": 0}, "mean_difference": -2.18, "mean_absolute_difference_as_percent_of_the_mean_size": 2.1, "mean_absolute_difference_in_changes_between_members_as_percent_of_their_mean_size": 12.1}}}]}